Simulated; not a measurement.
{"material": "amorphous Al₀.₇Y₀.₃O₁.₅ on GaN", "family": "amorphous insulators on GaN and silicon carbide", "design": {"channel": "GaN", "host": "Al", "guest": "Y", "share": 0.3, "nitrogen": 0}, "what": "band alignment of amorphous Al₀.₇Y₀.₃O₁.₅ on GaN(0001)", "method": "The line-up is the mean of 10 stacks in r²SCAN, and the insulator's edges are the median of 6 vibrating cells in dielectric-dependent PBE0. All were quenched with the learned potential PET-MAD. The channel's edges are HSE06's, with spin–orbit coupling. The code is our DFT code, but for the channel's lattice and spin–orbit shift and the permittivity, which are VASP's. The interfaces are abrupt, with no interlayer. A stack has a gap if r²SCAN gives it over 0.3 eV at its one k-point. The others are averaged in, and the barriers are unsound if they are the majority. VASP is version 6.6.1, in our patched build r9 for the channel, and our patched build r10 for the permittivity. Stacks and cells of the glass are tested by their structures, with limits of our own, and those that fail are left out of the means. A stack fails if no chain of bonds leads through its insulator, if it holds a molecule of N₂, or if it partly crystallised. A cell of the glass fails for either of the last two reasons, and also counts as partly crystallised if neighbouring cations' bond-order vectors q₆ overlap by over 0.5 on average. One with a bond between two anions is also run in r²SCAN on 2×2×2 k-points, and fails unless it has a gap of at least 0.5 eV there. Any that fail several tests are counted under only one. The method's own check against measurements was made without these tests. PET-MAD gives forces in two ways, as the gradient of its energy and by a quicker direct prediction, which needn't agree with it. The glass alone was quenched with the gradient. The stacks, and the glasses in the method's own check against measurements, were quenched with the direct forces. On average, the middles of the stacks' films are 92% as dense as the glass. The optical permittivity is from r²SCAN in VASP.", "check_against_measurements": {"summary": "Barriers for holes were compared with 18 photoemission values from three groups, mostly of simple oxides on GaN. A change of insulator within one group's values was 0.63 eV off, against 1.03 eV for predicting no change, but among the metal oxides alone it was hardly better than predicting no change. Barriers for electrons failed the same check (1.6 eV off, no better than no change), and oxynitrides, the interface's own dipole and the other properties are unchecked.", "properties": {"barrier for holes": {"bar": "missed, with an error in a change of 0.63 eV, where 0.5 was allowed and predicting no change gives 1.03", "least_change_taken_as_resolved": "0.65 eV"}}, "failed": {"barrier for electrons": "an error in a change of 1.63 eV, against a bar of 0.50 and 1.60 for predicting no change"}}, "known_limit": "Against 12 measured cases on GaN and SiC, ten of this method's conduction edges were within about 0.8 eV, as often high as low. MgO's was about 3 eV too low, and that of an oxide of Al and Ti 1.5 eV too high. So a change in the barrier for electrons between insulators was no better than predicting none.", "caveats": ["By our own rule, a cell is partly crystallised if its cations' strongest Bragg peak is over half a perfect crystal's. Glassy ones have 0.15 to 0.4 of it, and some lie between.", "The hybrid's gaps of these glasses can miss those of real films by about 2 eV either way. Silica's is 9.9 eV against a measured 8.9 (Afanas'ev and Stesmans, 2000), and MgO's barriers on GaN are 2.3 eV for holes and 0.1 for electrons, against a measured 1.2 and 2.8 (Supardan and colleagues, 2019)."], "against_photoemission": "This very pair wasn't compared. In the check's Al₂O₃ on GaN, the insulator's conduction edge over the channel's valence edge is 0.13 eV above the median of 3 series of measurements (whose values span 0.8 eV), and the barrier for holes is within 0.1 eV of the median of 2 series of measurements (whose values span 0.8 eV). This design may miss by another amount.", "percent_of_stacks_with_a_gap": 100.0, "channel_gap_ev": 3.154, "values": {"electron_barrier_ev": 2.126, "hole_barrier_ev": 1.318, "insulator_gap_ev": 6.598, "density_g_cm3": 3.71, "optical_permittivity": 3.046}, "standard_errors_of_sampling": {"electron_barrier_ev": 0.113, "hole_barrier_ev": 0.117, "insulator_gap_ev": 0.047, "density_g_cm3": 0.049, "optical_permittivity": 0.028}, "tests_of_the_structures": {"stacks": {"calculated": 10, "passed": 10}, "cells_of_the_glass": {"calculated": 6, "passed": 6}}, "definitions": "The barrier for holes is the channel's valence edge less the insulator's, and that for electrons is the insulator's conduction edge less the channel's. By our own rule, the glass's valence edge passes over one filled level for every 20 anions, which in oxides usually puts it 0.2 to 0.7 eV under the highest, and with nitrogen can put it further. Its conduction edge passes over up to as many empty levels that are spread over fewer than ten atoms.", "run_times": ["r²SCAN and HSE06 on the channel's crystal in our DFT code (4 atoms): 11 s on 16 vCPUs (Intel Xeon).", "melt and quench of the insulator on the channel with PET-MAD, 10 runs (302 atoms): 1,193 to 2,043 s each on 16 vCPUs (AMD EPYC).", "r²SCAN relaxation of the stack in our DFT code, 10 runs (392 atoms): 319 to 809 s each on 16 vCPUs (AMD EPYC, Intel Xeon).", "melt, quench and vibrations of the glass with PET-MAD, on its energy's gradient, 6 runs (115 atoms): 2,266 to 3,329 s each on 4 vCPUs (AMD EPYC, Intel Xeon).", "r²SCAN relaxation of the glass in our DFT code, 6 runs (115 atoms): 130 to 375 s each on 16 vCPUs (Intel Xeon).", "levels of the glass in our DFT code, once with HSE06 and twice with dielectric-dependent PBE0, 6 runs (115 atoms): 246 to 623 s each on 16 vCPUs (Intel Xeon)."]}